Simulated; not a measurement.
{"material": "AlN/Al₀.₆₂₅Ga₀.₃₇₅N on GaN(0001)", "family": "junctions of wurtzite nitrides and oxides", "design": {"substrate": "GaN", "face": "0001", "first": "AlN", "second": "Al0.625Ga0.375N"}, "junction": "AlN/Al₀.₆₂₅Ga₀.₃₇₅N on GaN(0001)", "substrate": "GaN", "face": "0001", "method": "VASP. Each layer is strained to the substrate's lattice and relaxed in r²SCAN+rVV10. Its band edges are HSE06's, plus the shift that spin–orbit coupling gives the valence edge in r²SCAN. A superlattice of the two, relaxed in r²SCAN, lines them up. An alloy's conduction edge is the centre of its lowest unfolded valley.", "check_against_measurements": {"summary": "Against ten measured wurtzite junctions, all with GaN or ZnO as one side, changes in the barrier for holes were worse than predicting none. That comes from ScAlN on GaN, which missed a second-hand value (Jin et al., 2020, as quoted by Lonergan et al., 2026) by 0.79 eV. Our DFT code gives the same barrier within 0.01, and the cause is unchecked. Scandium was left out of these rules after that was seen. The other nine missed by 0.07 on average, where their measured barriers average only 0.11 and none is over 0.25, so they miss the bar too. Of four barriers for electrons, two came out at about half the measured value, and one at over twice it. Larger barriers are unchecked, and the gaps weren't scored.", "properties": {"barrier for electrons": {"bar": "missed, with only four measured junctions against the six needed, which were 0.18 eV off on barriers that average 0.33", "least_change_taken_as_resolved": "0.35 eV"}, "barrier for holes": {"bar": "missed, with an error in a change of 0.25 eV, or 0.09 without one junction with scandium, where predicting no change has 0.17 and the bar is half of that", "least_change_taken_as_resolved": "0.35 eV"}}, "failed": {"barrier for holes, counting one junction with scandium, which was then left out of the family": "an error in a change of 0.25 eV, against a bar of 0.09 and 0.17 for predicting no change"}}, "limits": "The atoms are at rest and the interfaces abrupt. Each layer is taken as coherent and uniform, whether or not it could be grown so. This method's gaps are mostly too small, by up to about 0.3 eV in cubic III–V compounds, 0.5 in cubic II–VI ones and 0.9 in ZnO, so it can close a narrow gap that is really open. On this polar face the layers' polarisation gives them fields. The barriers are the steps at the interfaces, without those. An alloy's small cell can split its top valence bands without any strain, which lifts its valence edge. The small cell also mixes the valleys, so the conduction edge can lie 0.3 eV above the cell's lowest level, and is then uncertain by about 0.1. The line-up is the mean over two cuts of the alloy's cell, of which the first is shown.", "definition": "A barrier is the step in energy that a carrier meets in passing from the first layer into the second, as the mean of the superlattice's two interfaces. For electrons it is the second layer's conduction edge less the first's, and for holes the first layer's valence edge less the second's.", "barriers_eV": {"HSE06": {"electrons": -0.618, "holes": -0.152}, "HSE06 with spin–orbit coupling": {"electrons": -0.618, "holes": -0.152}}, "alignment_as_calculated": "of type I, with both carriers in the second layer, though its smaller barrier is near enough to zero for the method's error to change the type", "fields_along_0001_in_the_superlattices_layers_MV_per_cm": [3.2, -2.9], "first_layer": {"material": "AlN", "cell": "four atoms", "unstrained_a_by_Vegards_law_A": 3.102, "mean_strain_in_plane_percent": 2.58, "strain_along_growth_axis_percent": -1.56, "mean_tensile_stress_in_plane_GPa": 11.5, "mean_bond_lengths_A": {"Al–N": 1.913}, "band_gap_eV": {"HSE06": 5.08, "HSE06 with spin–orbit coupling": 5.08}, "HSE06_valleys_above_conduction_edge_eV": {"Γ": [0.0], "U": [1.04, 1.04, 1.04], "K": [1.26], "M": [1.55, 1.55, 1.55]}, "r2SCAN_splitting_of_top_two_valence_bands_eV": 0.531, "structure_before_relaxing": {"cell_A": [[3.182, 0.0, 0.0], [-1.591, 2.756, 0.0], [0.0, 0.0, 4.895]], "symbols": ["Al", "N", "Al", "N"], "positions_A": [[0.0, 1.837, 1.224], [0.0, 1.837, 3.059], [1.591, 0.919, 3.671], [1.591, 0.919, 0.612]]}, "structure_after_relaxing": {"cell_A": [[3.182, 0.0, 0.0], [-1.591, 2.756, 0.0], [0.0, 0.0, 4.892]], "symbols": ["Al", "N", "Al", "N"], "positions_A": [[0.0, 1.837, 1.189], [-0.0, 1.837, 3.092], [1.591, 0.919, 3.635], [1.591, 0.919, 0.646]]}}, "second_layer": {"material": "Al0.625Ga0.375N", "cell": "one special quasirandom structure of 32 atoms", "unstrained_a_by_Vegards_law_A": 3.132, "mean_strain_in_plane_percent": 1.6, "strain_along_growth_axis_percent": -0.67, "mean_tensile_stress_in_plane_GPa": 7.4, "mean_bond_lengths_A": {"Al–N": 1.909, "Ga–N": 1.958}, "band_gap_eV": {"HSE06": 4.31, "HSE06 with spin–orbit coupling": 4.31}, "HSE06_valleys_above_conduction_edge_eV": {"Γ": [0.0], "U": [1.48, 1.5, 1.48], "K": [2.02], "M": [2.07, 2.17, 2.07]}, "r2SCAN_splitting_of_top_two_valence_bands_by_strain_and_the_cells_low_symmetry_eV": 0.2, "structure_before_relaxing": {"cell_A": [[6.364, 0.0, 0.0], [-3.182, 5.511, 0.0], [0.0, 0.0, 10.002]], "symbols": ["Al", "N", "Al", "N", "Al", "N", "Ga", "N", "Al", "N", "Ga", "N", "Ga", "N", "Al", "N", "Al", "N", "Al", "N", "Al", "N", "Ga", "N", "Al", "N", "Ga", "N", "Ga", "N", "Al", "N"], "positions_A": [[0.0, 1.837, 1.25], [0.0, 1.837, 3.126], [1.591, 0.919, 3.751], [1.591, 0.919, 0.625], [0.0, 1.837, 6.252], [0.0, 1.837, 8.127], [1.591, 0.919, 8.752], [1.591, 0.919, 5.626], [-1.591, 4.593, 1.25], [-1.591, 4.593, 3.126], [0.0, 3.674, 3.751], [0.0, 3.674, 0.625], [-1.591, 4.593, 6.252], [-1.591, 4.593, 8.127], [0.0, 3.674, 8.752], [0.0, 3.674, 5.626], [3.182, 1.837, 1.25], [3.182, 1.837, 3.126], [4.773, 0.919, 3.751], [4.773, 0.919, 0.625], [3.182, 1.837, 6.252], [3.182, 1.837, 8.127], [4.773, 0.919, 8.752], [4.773, 0.919, 5.626], [1.591, 4.593, 1.25], [1.591, 4.593, 3.126], [3.182, 3.674, 3.751], [3.182, 3.674, 0.625], [1.591, 4.593, 6.252], [1.591, 4.593, 8.127], [3.182, 3.674, 8.752], [3.182, 3.674, 5.626]]}, "structure_after_relaxing": {"cell_A": [[6.364, 0.0, 0.0], [-3.182, 5.511, 0.0], [0.0, 0.0, 10.031]], "symbols": ["Al", "N", "Al", "N", "Al", "N", "Ga", "N", "Al", "N", "Ga", "N", "Ga", "N", "Al", "N", "Al", "N", "Al", "N", "Al", "N", "Ga", "N", "Al", "N", "Ga", "N", "Ga", "N", "Al", "N"], "positions_A": [[0.0, 1.837, 1.245], [0.0, 1.796, 3.141], [1.591, 0.921, 3.728], [1.591, 0.924, 0.697], [-0.0, 1.832, 6.235], [-0.0, 1.876, 8.135], [1.591, 0.928, 8.77], [1.591, 0.957, 5.64], [-1.591, 4.59, 1.218], [-1.591, 4.634, 3.114], [-0.0, 3.675, 3.722], [0.0, 3.665, 0.653], [-1.591, 4.598, 6.261], [-1.591, 4.555, 8.224], [0.0, 3.667, 8.777], [0.0, 3.638, 5.671], [3.182, 1.837, 1.245], [3.182, 1.796, 3.141], [4.773, 0.921, 3.727], [4.773, 0.924, 0.697], [3.182, 1.832, 6.235], [3.182, 1.876, 8.135], [4.773, 0.928, 8.77], [4.773, 0.957, 5.64], [1.591, 4.59, 1.218], [1.591, 4.634, 3.114], [3.182, 3.675, 3.722], [3.182, 3.665, 0.653], [1.591, 4.598, 6.261], [1.591, 4.555, 8.224], [3.182, 3.667, 8.777], [3.182, 3.638, 5.671]]}}, "superlattice_before_relaxing": {"cell_A": [[6.364, 0.0, 0.0], [-3.182, 5.511, 0.0], [0.0, 0.0, 29.723]], "symbols": ["Al", "N", "Al", "N", "Al", "N", "Al", "N", "Al", "N", "Al", "N", "Al", "N", "Al", "N", "Al", "N", "Al", "N", "Al", "N", "Al", "N", "Al", "N", "Al", "N", "Al", "N", "Al", "N", "Al", "N", "Al", "N", "Al", "N", "Al", "N", "Al", "N", "Al", "N", "Al", "N", "Al", "N", "Al", "N", "Al", "N", "Al", "N", "Ga", "N", "Al", "N", "Ga", "N", "Ga", "N", "Al", "N", "Al", "N", "Al", "N", "Al", "N", "Ga", "N", "Al", "N", "Ga", "N", "Ga", "N", "Al", "N", "Al", "N", "Al", "N", "Al", "N", "Ga", "N", "Al", "N", "Al", "N", "Al", "N", "Ga", "N"], "positions_A": [[0.0, 1.837, 1.189], [0.0, 1.837, 3.092], [1.591, 0.919, 3.635], [1.591, 0.919, 0.646], [0.0, 1.837, 6.081], [0.0, 1.837, 7.984], [1.591, 0.919, 8.528], [1.591, 0.919, 5.538], [0.0, 1.837, 10.974], [0.0, 1.837, 12.877], [1.591, 0.919, 13.42], [1.591, 0.919, 10.431], [-1.591, 4.593, 1.189], [-1.591, 4.593, 3.092], [0.0, 3.674, 3.635], [0.0, 3.674, 0.646], [-1.591, 4.593, 6.081], [-1.591, 4.593, 7.984], [0.0, 3.674, 8.528], [0.0, 3.674, 5.538], [-1.591, 4.593, 10.974], [-1.591, 4.593, 12.877], [0.0, 3.674, 13.42], [0.0, 3.674, 10.431], [3.182, 1.837, 1.189], [3.182, 1.837, 3.092], [4.773, 0.919, 3.635], [4.773, 0.919, 0.646], [3.182, 1.837, 6.081], [3.182, 1.837, 7.984], [4.773, 0.919, 8.528], [4.773, 0.919, 5.538], [3.182, 1.837, 10.974], [3.182, 1.837, 12.877], [4.773, 0.919, 13.42], [4.773, 0.919, 10.431], [1.591, 4.593, 1.189], [1.591, 4.593, 3.092], [3.182, 3.674, 3.635], [3.182, 3.674, 0.646], [1.591, 4.593, 6.081], [1.591, 4.593, 7.984], [3.182, 3.674, 8.528], [3.182, 3.674, 5.538], [1.591, 4.593, 10.974], [1.591, 4.593, 12.877], [3.182, 3.674, 13.42], [3.182, 3.674, 10.431], [0.0, 1.837, 15.922], [0.0, 1.796, 17.818], [1.591, 0.921, 18.405], [1.591, 0.924, 15.374], [0.0, 1.832, 20.912], [-0.0, 1.876, 22.813], [1.591, 0.928, 23.447], [1.591, 0.957, 20.317], [-1.591, 4.59, 15.895], [-1.591, 4.634, 17.791], [-0.0, 3.675, 18.4], [0.0, 3.665, 15.331], [-1.591, 4.598, 20.938], [-1.591, 4.555, 22.902], [0.0, 3.667, 23.454], [0.0, 3.638, 20.348], [3.182, 1.837, 15.922], [3.182, 1.796, 17.818], [4.773, 0.921, 18.405], [4.773, 0.924, 15.374], [3.182, 1.832, 20.912], [3.182, 1.876, 22.813], [4.773, 0.928, 23.447], [4.773, 0.957, 20.317], [1.591, 4.59, 15.895], [1.591, 4.634, 17.791], [3.182, 3.675, 18.4], [3.182, 3.665, 15.331], [1.591, 4.598, 20.938], [1.591, 4.555, 22.902], [3.182, 3.667, 23.454], [3.182, 3.638, 20.348], [0.0, 1.837, 25.953], [0.0, 1.796, 27.849], [1.591, 0.921, 28.436], [1.591, 0.924, 25.405], [-1.591, 4.59, 25.926], [-1.591, 4.634, 27.822], [-0.0, 3.675, 28.43], [0.0, 3.665, 25.361], [3.182, 1.837, 25.953], [3.182, 1.796, 27.849], [4.773, 0.921, 28.436], [4.773, 0.924, 25.405], [1.591, 4.59, 25.926], [1.591, 4.634, 27.822], [3.182, 3.675, 28.43], [3.182, 3.665, 25.361]]}, "superlattice_after_relaxing": {"cell_A": [[6.364, 0.0, 0.0], [-3.182, 5.511, 0.0], [0.0, 0.0, 29.723]], "symbols": ["Al", "N", "Al", "N", "Al", "N", "Al", "N", "Al", "N", "Al", "N", "Al", "N", "Al", "N", "Al", "N", "Al", "N", "Al", "N", "Al", "N", "Al", "N", "Al", "N", "Al", "N", "Al", "N", "Al", "N", "Al", "N", "Al", "N", "Al", "N", "Al", "N", "Al", "N", "Al", "N", "Al", "N", "Al", "N", "Al", "N", "Al", "N", "Ga", "N", "Al", "N", "Ga", "N", "Ga", "N", "Al", "N", "Al", "N", "Al", "N", "Al", "N", "Ga", "N", "Al", "N", "Ga", "N", "Ga", "N", "Al", "N", "Al", "N", "Al", "N", "Al", "N", "Ga", "N", "Al", "N", "Al", "N", "Al", "N", "Ga", "N"], "positions_A": [[-0.0, 1.829, 1.178], [-0.0, 1.833, 3.082], [1.591, 0.919, 3.642], [1.591, 0.916, 0.607], [-0.0, 1.836, 6.093], [-0.0, 1.836, 7.992], [1.591, 0.917, 8.543], [1.591, 0.919, 5.54], [-0.0, 1.837, 10.994], [-0.0, 1.837, 12.892], [1.591, 0.92, 13.443], [1.591, 0.917, 10.442], [-1.591, 4.599, 1.194], [-1.591, 4.596, 3.091], [-0.0, 3.672, 3.637], [-0.0, 3.675, 0.668], [-1.591, 4.592, 6.09], [-1.591, 4.591, 7.99], [-0.0, 3.674, 8.544], [-0.0, 3.672, 5.537], [-1.591, 4.592, 10.997], [-1.591, 4.592, 12.896], [-0.0, 3.672, 13.449], [-0.0, 3.674, 10.443], [3.182, 1.829, 1.178], [3.182, 1.833, 3.082], [4.773, 0.919, 3.642], [4.773, 0.916, 0.607], [3.182, 1.836, 6.093], [3.182, 1.836, 7.992], [4.773, 0.917, 8.543], [4.773, 0.919, 5.54], [3.182, 1.837, 10.994], [3.182, 1.837, 12.892], [4.773, 0.92, 13.443], [4.773, 0.917, 10.442], [1.591, 4.599, 1.194], [1.591, 4.596, 3.091], [3.182, 3.672, 3.637], [3.182, 3.675, 0.668], [1.591, 4.592, 6.09], [1.591, 4.591, 7.99], [3.182, 3.674, 8.544], [3.182, 3.672, 5.537], [1.591, 4.592, 10.997], [1.591, 4.592, 12.896], [3.182, 3.672, 13.449], [3.182, 3.674, 10.443], [0.0, 1.832, 15.901], [0.0, 1.794, 17.807], [1.591, 0.924, 18.394], [1.591, 0.921, 15.34], [0.0, 1.834, 20.903], [0.0, 1.877, 22.809], [1.591, 0.928, 23.437], [1.591, 0.96, 20.312], [-1.591, 4.598, 15.895], [-1.591, 4.638, 17.792], [0.0, 3.674, 18.383], [0.0, 3.672, 15.349], [-1.591, 4.599, 20.924], [-1.591, 4.555, 22.898], [0.0, 3.668, 23.445], [0.0, 3.639, 20.342], [3.182, 1.832, 15.901], [3.182, 1.794, 17.807], [4.773, 0.924, 18.394], [4.773, 0.921, 15.34], [3.182, 1.834, 20.903], [3.182, 1.877, 22.809], [4.773, 0.928, 23.437], [4.773, 0.96, 20.312], [1.591, 4.598, 15.895], [1.591, 4.638, 17.792], [3.182, 3.674, 18.383], [3.182, 3.672, 15.349], [1.591, 4.599, 20.924], [1.591, 4.555, 22.898], [3.182, 3.668, 23.445], [3.182, 3.639, 20.342], [-0.0, 1.838, 25.942], [-0.0, 1.798, 27.846], [1.591, 0.918, 28.418], [1.591, 0.924, 25.403], [-1.591, 4.589, 25.915], [-1.591, 4.63, 27.816], [0.0, 3.675, 28.427], [0.0, 3.666, 25.357], [3.182, 1.838, 25.942], [3.182, 1.798, 27.846], [4.773, 0.918, 28.418], [4.773, 0.924, 25.403], [1.591, 4.589, 25.915], [1.591, 4.63, 27.816], [3.182, 3.675, 28.427], [3.182, 3.666, 25.357]]}, "run_times": ["r²SCAN+rVV10 relaxation of a strained layer in VASP, 2 runs (4 to 32 atoms): 103 to 1,132 s each on 16 vCPUs (AMD EPYC, Intel Xeon).", "r²SCAN and HSE06 levels of a strained layer in VASP, 2 runs (4 to 32 atoms): 64 to 1,688 s each on 16 vCPUs (AMD EPYC, Intel Xeon).", "r²SCAN levels of a strained layer, without and with spin–orbit coupling, in VASP, 2 runs (4 to 32 atoms): 24 to 682 s each on 16 vCPUs (Intel Xeon).", "r²SCAN relaxation of the superlattice in VASP, 2 runs (96 atoms): 747 to 756 s each on 60 vCPUs (AMD EPYC, Intel Xeon)."]}